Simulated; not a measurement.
{"fragment": "SiH3", "formula": "SiH3", "covered_by": "Si*, 14 in the cell, or 14.4 a nm²", "face": "CsCl-type RuSi(110)", "about": "Part of a network of reactions for the thermal atomic layer deposition of RuSi on itself. The slab was cut from the crystal at rev-vdW-DF2's lattice (a = 2.931 Å), and is 6.3 Å thick, with its lowest 50% of atoms held and Ru and Si outermost. In rev-vdW-DF2 it had the lowest surface energy of 8 endings of 5 low-index faces that aren't polar, each in its smallest cell, at chemical potentials midway between those of the film's equilibria with its two neighbouring solids. In rev-vdW-DF2's tests of this slab with Cl, CO and an adatom, a finer k-mesh than the energies' moved an energy of adsorption by up to 0.03 eV (1.5%), a wider cell (where the site was the same) by 0.02 eV (1.1%), and more held layers by 0.04 eV (2.2%), where the percentages are of those energies' mean size. The film is taken to be this form of the crystal, though it may grow in another, or be amorphous.", "method": "Plane-wave PAW DFT in our DFT code. rev-vdW-DF2 made the structures and vibrations, from starts that learned potentials proposed, and r²SCAN+rVV10, optB88-vdW and RPBE are single points on those structures. optB88-vdW is close kin to rev-vdW-DF2, so their agreement shows little. RPBE has no dispersion, so it binds large fragments too weakly, to the slab and to each other. A star marks what is adsorbed. Energies are electronic, with no zero-point energy unless they say so. PET-MAD ran with D3 dispersion. The slab is Ru32Si32, with its lowest 32 atoms held, in a cell of 0.97 nm² by 25 Å, with a dipole correction. Its k-mesh is 2×2 shifted for structures and 3×3 for energies, which are extrapolated from a Gaussian smearing of 0.2 eV. Each energy had a search for lower electronic states. rev-vdW-DF2's also tested for a magnet, and the other methods have spin only where it found one. In a bond or a structure the slab's atoms are marked (s) and the layer's (l), and z is from the slab's highest atom under the layer alone. Atoms count as bonded within 1.22 times the sum of their covalent radii plus 0.1 Å, and hollows of different stacking aren't told apart. Wavenumbers are with the slab held still, so by the reduced mass the stretch of a bond to one of its atoms is too low, by up to about half where that atom is much the lighter. The layer is held still too, so the stretch of a heavy atom's bond to one of its light atoms can be several times too low. The layer serves as the surface. Its atoms stay near their places in the lowest arrangement found in which all touch the slab, and none of the slab's moves by over about 1.8 Å. Each energy is taken against that layer alone. Whatever the equation names is added to the whole layer. Whether such a layer would form, or last at a process's temperature, isn't tested here.", "the_layer_alone_in_rev-vdW-DF2": {"copies_by_their_bonds": {"Si to 1 Ru and 1 Si": 10, "Si to 2 Ru and 1 Si": 4}, "contacts_of_bonding_length_between_copies": {"Si–Si": 22}}, "known_errors": ["Against 9 binding energies of H, O and small molecules on Ru, Rh and Ir, derived from measurements, the mean absolute error was 0.33 eV (29% of the mean size) in rev-vdW-DF2, 0.49 (43%) in r²SCAN+rVV10, 0.33 (29%) in optB88-vdW and 0.29 (25%) in RPBE. In rev-vdW-DF2, all of them were too strong. RPBE's error is mostly that of NH₃ and two alkanes, which it binds too weakly or not at all. In rev-vdW-DF2, 7 differences between them of over 0.2 eV (0.61 on average) were 25% off, and 100% had the right sign. So rev-vdW-DF2 missed our pass mark (0.2 eV and 25%, with differences under 50% off and 85% right in sign). Trends between faces are barely tested. No measured case had a halogen, a precursor or a large ligand, or was on Mo or a compound.", "That check is of clean faces. Among spectators only two values were checked, water's binding among O on Ru and CO's barrier to burning among O on Rh (with 0.44 of a layer, against the measured 0.5), and the mean absolute error was 0.18 eV (20% of the mean size) in rev-vdW-DF2, 0.33 (37%) in r²SCAN+rVV10, 0.18 (21%) in optB88-vdW and 0.27 (30%) in RPBE. These are too few for a pass.", "A lower arrangement may exist. A fragment that is no step's reactant has seldom had such a start.", "Of 161 random states and tops on covered faces, a search twice as long from another seed found one lower by over 0.1 eV for 29 (18%), by 1.12 eV at most, and only a higher one for 25. It found one for 1 of the 2 that had none.", "In 14 random cases with no spin in the narrower cells, VASP's r²SCAN+rVV10 gave the saddles' heights over their two ends within 0.008 eV of this program's on average (1.0% of their mean size), and 0.04 eV at worst."], "search": "The learned potential PET-MAD relaxed 32 starts, and then 16 changes to the lowest. Another learned potential relaxed the lowest again, with more starts. DFT relaxed 4 of the proposed structures.", "reaction": "SiH4(g) → SiH3* + 0.5 H2(g)", "its_energy_eV": {"covered": {"rev-vdW-DF2": -0.44, "r²SCAN+rVV10": -0.4, "optB88-vdW": -0.52, "RPBE": -0.21, "range": "0.31 eV, 79% of their mean size (0.12 eV without RPBE)", "signs": "agree"}, "clean": {"rev-vdW-DF2": -1.34, "r²SCAN+rVV10": -1.46, "optB88-vdW": -1.2, "RPBE": -0.82}}, "rise_from_the_clean_face_eV": {"rev-vdW-DF2": 0.9, "r²SCAN+rVV10": 1.06, "optB88-vdW": 0.69, "RPBE": 0.61, "range": "0.45 eV, 55% of their mean size (0.37 eV without RPBE)", "signs": "agree"}, "in_rev-vdW-DF2": {"bonded": "Si to 1 Si", "bonded_on_the_clean_face": "Si to 2 Ru; H to 1 Ru", "bonds_to_the_slab_Å": {"Si1–Si(l)": [2.35]}, "own_bonds_Å": {"Si1–H2": 1.5, "Si1–H3": 1.5, "Si1–H4": 1.5}, "bader_charge_e": 0.03, "bader_charges_e": {"Si1": 1.96, "H2": -0.64, "H3": -0.65, "H4": -0.65}, "work_function_eV": {"the_layer_alone": 4.31, "with_it": 4.46}, "wavenumbers_cm-1": "56 58 98 282 470 476 836 905 912 2130 2142 2145", "structure_Å": "Si1 0.00 0.00 5.38; H2 -0.52 1.33 5.83; H3 -0.98 -1.06 5.79; H4 1.31 -0.27 6.06; Si(l) 0.30 -0.03 3.05"}, "doubts": ["Some of these results are doubtful; see the notes after them."], "notes_on_the_results": {"doubts": ["SiH3* moves distant atoms of the slab or the layer by up to 1.03 Å, so its energy may include a change of the face itself."]}, "run_times": ["a search for a fragment's layers with the learned potential PET-MAD (84 atoms): 1,604 s on 16 vCPUs (AMD EPYC).", "anneals by molecular dynamics, and relaxations with a learned potential, and not DFT (78 atoms): 102 s on one shared H100.", "relaxations with a learned potential, and not DFT, 2 runs (78 to 82 atoms): 2 to 11 s each on one shared H100.", "rev-vdW-DF2 relaxation of a slab in our DFT code, 9 runs (78 to 82 atoms): 53 to 117 s each on 16 vCPUs (AMD EPYC, Intel Xeon).", "rev-vdW-DF2 single point on a slab in our DFT code, with a search for lower electronic states, 4 runs (78 to 82 atoms): 32 to 235 s each on 16 vCPUs (AMD EPYC, Intel Xeon).", "a search for a fragment's poses with the learned potential PET-MAD (82 atoms): 156 s on 16 vCPUs (Intel Xeon).", "r²SCAN+rVV10 single point on a slab in our DFT code, with a search for lower electronic states, 2 runs (78 to 82 atoms): 114 to 200 s each on 16 vCPUs (AMD EPYC, Intel Xeon).", "optB88-vdW single point on a slab in our DFT code, with a search for lower electronic states, 2 runs (78 to 82 atoms): 37 to 44 s each on 16 vCPUs (AMD EPYC).", "RPBE single point on a slab in our DFT code, with a search for lower electronic states, 2 runs (78 to 82 atoms): 21 to 26 s each on 16 vCPUs (AMD EPYC).", "rev-vdW-DF2 force constants of an adsorbate by finite differences in our DFT code (82 atoms): 284 s on 16 vCPUs (AMD EPYC)."]}